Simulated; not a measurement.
{"formula": "ScFeB2", "space_group": "Pnma", "property": "magnetocrystalline anisotropy and orbital moments", "method": {"name": "r²SCAN with spin–orbit coupling, in the projected form, by second variation, summed by tetrahedra, without the spins' canting", "program": "dft", "known_error": "On 20 ferromagnetic metals in our tests, given their measured structures and orders, it had the measured easy direction for 16 and the anisotropy constant within a factor of two for 10, but another order can reverse its sign. r²SCAN has no unique form for spins that can tilt. On 60 random magnets with small cells, in the DFT code but with smearing, older PAW data and coarser k-meshes, the spin–orbit part in its multicollinear form, which we trust less, differed from the projected form's by a median of 21%, and had the other sign for 6."}, "notes": ["The anisotropy field is 2K/M, the magnetic hardness is √(K/μ₀M²), and the bound on the energy product is for a coercivity as large as that field.", "The anisotropy is for 0 K, and includes the dipolar energy. We haven't tested the orbital moments against measurements.", "The remaining notes are on the crystal's structure and ground state.", "r²SCAN puts the magnetic metals Cr, Fe and Co too low in energy beside many of their compounds, so one that has been made can seem unstable, most of all where that element is among its competing phases.", "r²SCAN can give a metal moments that are too large, or that the real one lacks, and can choose the wrong order."], "values": {"anisotropy_constant_MJ_per_m3": 0.088, "anisotropy_energy_meV_per_magnetic_atom": 0.022, "easy_axis": "c", "hard_axis": "b", "direction_is_clear_of_the_k_point_error": true, "anisotropy_field_T": 0.72, "magnetic_hardness_parameter": 1.09, "bound_on_the_energy_product_kJ_per_m3": 19, "spin_magnetisation_T": 0.31, "orbital_moments_μB": {"spins along c": {"Sc": -0.005, "Fe": 0.037}, "spins along a": {"Sc": -0.004, "Fe": 0.031}}}, "structure": {"cell": {"a": 5.519, "b": 5.003, "c": 5.898}, "sites": [["Sc", "4c", 0.0068, 0.25, 0.1622], ["Fe", "4c", 0.1803, 0.25, 0.6815], ["B", "8d", 0.1371, 0.5785, 0.4608]], "relaxed_in": "r²SCAN", "starting_structure": "a calculated one from the Alexandria database"}, "ground_state": {"method": "r²SCAN", "program": "dft", "energy_above_hull_meV_per_atom": 89, "magnetic_order": "ferromagnetic"}, "notes_on_the_results": {"notes": ["Spin–orbit coupling is added to the collinear state by second variation. In r²SCAN the spin moments within atomic spheres are Sc −0.12, Fe 1.31 μB.", "The easiest direction is c. Spins along a cost 0.0223 meV per magnetic atom more, and along b, the hardest, 0.1183. The barrier between the first two is K = 0.088 MJ/m³, to within about 0.030 from the k-points and how they are summed.", "In meV per magnetic atom, the energy along a less that along c is made of +0.0133 from spin–orbit coupling in second variation with smearing, +0.0151 from removing the smearing and −0.0061 from the dipolar fields between the atoms (without a sample's shape). Half the change in each element's spin–orbit energy is Sc +0.0000, Fe +0.0136, B −0.0005. That splits what two elements cause together equally between them, and would add up to the first part if second order were exact. The shares leave out what removing the smearing adds, so they are at best a rough guide to which element causes the anisotropy.", "Orbital moments are means over a site's atoms, projected on orthogonalised (Löwdin) atomic orbitals, in second variation, and positive where parallel to the atom's spin.", "The dipolar part is summed over the spin density of the run without spin–orbit coupling. It leaves out each atom's field on itself, taking an atom to be all the points that lie nearest to it. With touching spheres as the atoms, it would be −0.0062 meV per magnetic atom, in place of −0.0061.", "In its projected form, r²SCAN sees the spin density only along the direction that is being tested, so a tilt of the spins away from that direction has no exchange field. Symmetry lets the spins cant when they lie along some of these directions. The projected form leaves out the energy of that canting, which can exceed the whole anisotropy, and reverse its sign.", "The finest k-mesh has 2,000 points. The directions' energies are summed on it by tetrahedra, which have no smearing but converge more slowly with the k-mesh. The density, the spin and orbital moments and the elements' shares have a Gaussian smearing of 0.1 eV. The PAW data and the cutoff, of 561 eV, are the defaults of the DFT code."]}, "run_times": {"this_property": ["r²SCAN single point (16 atoms, 250 k-points, spin-polarised): 86 s on 4 vCPUs (Intel Xeon).", "NumPy and SciPy, dipolar sum over the spin density: 18 s on 4 vCPUs (Intel Xeon).", "r²SCAN single point with force-theorem magnetic anisotropy, continued from the converged state (16 atoms, 250 k-points, 2,000-point k-mesh for the non-self-consistent bands, spin-polarised): 12 min on 4 vCPUs (Intel Xeon).", "Together these used 56 vCPU-minutes."]}}